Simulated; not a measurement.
{"formula": "Sc4PdZn3", "space_group": "P4/mmm", "property": "plasma frequency and Fermi velocity", "method": {"name": "r²SCAN", "program": "The DFT code and BoltzTraP2 26.3.1", "known_error": "In our tests on 28 metals, its plasma frequencies missed the measured ones by 13% in the median and were mostly too high, most of all in the magnets Fe and FeSn, at 1.7 and 2.6 times the measured."}, "notes": ["BoltzTraP2 interpolated the bands from 360 irreducible k-points. The sums over the Fermi surface are at 300 K, without spin–orbit coupling. The plasma frequency is Drude's, unscreened. All electrons are taken to have one mean free path λ, which isn't calculated. Correlations that make electrons heavier are left out."], "values": {"plasma_frequency_eV": 4.38, "rms_fermi_velocity_1e5_m_per_s": 4.42, "resistivity_times_mean_free_path_1e-16_ohm_m2": 12.1, "lowest_plasma_frequency_eV": 3.95, "highest_plasma_frequency_eV": 4.59, "resistivity_times_mean_free_path_along_best_axis_1e-16_ohm_m2": 11.1, "resistivity_times_mean_free_path_along_worst_axis_1e-16_ohm_m2": 14.6}, "structure": {"cell": {"a": 3.328, "c": 13.222}, "sites": [["Sc", "2g", 0, 0, 0.1219], ["Sc", "2g", 0, 0, 0.3739], ["Pd", "1c", 0.5, 0.5, 0], ["Zn", "1d", 0.5, 0.5, 0.5], ["Zn", "2h", 0.5, 0.5, 0.2492]], "relaxed_in": "r²SCAN", "starting_structure": "a calculated one from the Alexandria database"}, "ground_state": {"method": "r²SCAN", "program": "dft", "energy_above_hull_meV_per_atom": 0, "magnetic_order": "none"}, "notes_on_the_results": {"notes": ["The plasma frequency is 4.59 eV in the ab plane and 3.95 along c, with a root mean square of 4.38. On their own k-mesh, these sums have 0.69 states per eV and atom at the Fermi level.", "The resistivity times λ is 11.1 × 10⁻¹⁶ Ω m² in the ab plane and 14.6 along c, with a harmonic mean of 12.1."]}, "run_times": {"this_property": ["r²SCAN single point with band energies, 2 runs (8 atoms, 288 k-points): 14 s (bands at 63 k-points) and 24 s (bands at 156 k-points) on 4 vCPUs (AMD EPYC).", "r²SCAN single point with band energies, 3 runs (8 atoms, 288 k-points): from 11 s (bands at 320 k-points) to 14 s (bands at 360 k-points) on 16 vCPUs (AMD EPYC), summing to 38 s.", "BoltzTraP2, band interpolation and Boltzmann transport, 3 runs (8 atoms, 7 bands): from 5 s (156 irreducible k-points) to 6 s (360 irreducible k-points) on 4 vCPUs (Intel Xeon), summing to 17 s.", "Together these used 14 vCPU-minutes."]}}